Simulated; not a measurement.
{"formula": "ZnBeS2", "space_group": "Pmc2_1", "property": "Seebeck coefficient against doping and temperature", "of": {"carriers": "holes"}, "method": {"name": "Boltzmann equation at a constant relaxation time, on r²SCAN's bands with spin–orbit coupling", "program": "The DFT code and BoltzTraP2 26.3.1", "known_error": "In our only tests with gaps over 1 eV in r²SCAN, on three oxides and TiCoSb, whose gaps reach 2.2 eV, it fell short of all 14 measured coefficients, typically by a third."}, "notes": ["BoltzTraP2 interpolated the bands from 369 k-points that symmetry leaves distinct, and misses further points near the edges by about 1 meV.", "Each mass is that of one parabolic band with as many holes and the same conductivity or Seebeck coefficient.", "The values without an axis are for grains of all orientations side by side.", "While one sign of carrier conducts, the coefficient depends on how the relaxation time changes with energy, and not on its length. The second set of values has scattering in proportion to the density of states, which in doped crystals missed measurements by more, nearly always falling short, and sometimes had the wrong sign.", "Doping only moves the Fermi level in the static crystal's bands, which is crude at 10²¹ per cm³. Phonon drag and polarons are left out, and whether the crystal can be so doped or so heated isn't calculated.", "The remaining notes are on the crystal's structure and ground state.", "The gap in r²SCAN is typically 20 to 30% too narrow, by our tests."], "structure": {"cell": {"a": 3.6, "b": 6.298, "c": 5.957}, "sites": [["Zn", "2a", 0, 0.1714, 0], ["Be", "2b", 0.5, 0.34, 0.4966], ["S", "2a", 0, 0.1832, 0.3898], ["S", "2b", 0.5, 0.3544, 0.8529]], "relaxed_in": "r²SCAN", "starting_structure": "a calculated one from the Alexandria database"}, "values": {"net_doping_per_cm3": [1e+18, 1e+19, 1e+20, 1e+21], "seebeck_coefficient_microvolt_per_K": {"300 K": [483, 288, 119, 51], "600 K": [589, 392, 209, 98], "900 K": [666, 469, 280, 139]}, "seebeck_coefficient_with_scattering_by_density_of_states_microvolt_per_K": {"300 K": [424, 231, 74, 17], "600 K": [518, 322, 138, 35], "900 K": [578, 381, 191, 59]}, "seebeck_coefficient_by_axis_microvolt_per_K": {"a": {"300 K": [475, 280, 109, 41], "600 K": [570, 373, 188, 83], "900 K": [642, 444, 255, 126]}, "b": {"300 K": [504, 310, 143, 57], "600 K": [628, 431, 246, 108], "900 K": [703, 505, 313, 147]}, "c": {"300 K": [498, 303, 134, 61], "600 K": [614, 418, 234, 113], "900 K": [695, 498, 307, 152]}}, "conductivity_over_relaxation_time_1e18_per_ohm_m_s": {"300 K": [0.037, 0.36, 3.3, 24], "600 K": [0.031, 0.31, 2.9, 24], "900 K": [0.028, 0.28, 2.7, 24]}, "conductivity_over_relaxation_time_by_axis_1e18_per_ohm_m_s": {"a": {"300 K": [0.078, 0.76, 6.4, 33], "600 K": [0.059, 0.59, 5.3, 33], "900 K": [0.048, 0.47, 4.5, 33]}, "b": {"300 K": [0.017, 0.17, 1.7, 22], "600 K": [0.018, 0.18, 1.9, 22], "900 K": [0.019, 0.19, 2.0, 21]}, "c": {"300 K": [0.017, 0.17, 1.6, 17], "600 K": [0.017, 0.17, 1.7, 17], "900 K": [0.017, 0.17, 1.7, 18]}}, "fermi_level_below_the_valence_band_top_eV": {"300 K": [-0.08, -0.02, 0.07, 0.28], "600 K": [-0.22, -0.1, 0.03, 0.26], "900 K": [-0.39, -0.21, -0.02, 0.24]}, "conductivity_mass_in_electron_masses": {"300 K": [0.76, 0.77, 0.86, 1.2], "600 K": [0.9, 0.91, 0.96, 1.2], "900 K": [1.0, 1.0, 1.0, 1.2]}, "seebeck_mass_in_electron_masses": {"300 K": [0.92, 0.93, 0.96, 1.7], "600 K": [1.0, 1.1, 1.1, 1.7], "900 K": [1.3, 1.3, 1.3, 1.8]}, "highest_power_factor_over_relaxation_time_1e10_W_per_m_K2_s": {"300 K": 6.2, "600 K": 23, "900 K": 46}, "doping_at_that_power_factor_per_cm3": {"300 K": 1e+21, "600 K": 1e+21, "900 K": 1e+21}, "seebeck_coefficient_at_that_power_factor_microvolt_per_K": {"300 K": 51, "600 K": 98, "900 K": 139}, "with_a_coefficient_of_at_least_100_microvolt_per_K": {"highest_power_factor_over_relaxation_time_1e10_W_per_m_K2_s": {"300 K": 4.7, "600 K": 22}, "doping_at_that_power_factor_per_cm3": {"300 K": 7e+19, "600 K": 9e+20}, "seebeck_coefficient_at_that_power_factor_microvolt_per_K": {"300 K": 138, "600 K": 101}}, "gap_of_these_bands_eV": 3.7}, "ground_state": {"method": "r²SCAN", "program": "dft", "energy_above_hull_meV_per_atom": 26, "magnetic_order": "none"}, "notes_on_the_results": {"notes": ["The bands have a gap of 3.70 eV, against a gap of 3.70 eV without spin–orbit coupling.", "Within 0.3 eV of their top, the valence bands have maxima at Γ (one valley) and at Γ (one valley, 0.19 eV lower).", "The highest power factor is sought among the dopings of 10¹⁷ to 10²¹ per cm³ that give the coefficient the carriers' own sign, and leave the Fermi level within 0.5 eV of the gap. At 300, 600 and 900 K it is still rising at one of those limits. At 300 and 600 K its coefficient is under 100 μV/K in size, so the carriers' own conduction of heat would leave a poor thermoelectric."]}, "run_times": {"this_property": ["r²SCAN+SOC single point with band energies, 3 runs (8 atoms, 72 k-points): from 5 s (bands at 63 k-points) to 8 s (bands at 160 k-points) on 16 vCPUs (AMD EPYC), summing to 20 s.", "BoltzTraP2, band interpolation and Boltzmann transport (8 atoms, 18 bands, 369 irreducible k-points): 6 s on 4 vCPUs (AMD EPYC).", "BoltzTraP2, band interpolation and search for valleys (8 atoms, 18 bands, 369 irreducible k-points): 3 s on 4 vCPUs (AMD EPYC).", "Together these used 5.9 vCPU-minutes."]}}